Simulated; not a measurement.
{"material": "AlN with In on 25% of the cation sites, with the dopants filling adjacent basal planes in turn, stress-free", "wanted": "its permittivity, stiffness and piezoelectric constants", "series": ["AlN with 12 In on cation sites, in a cell of 48 formula units, stress-free: the dopants' arrangement changes", "AlN with 12 X on cation sites, in a cell of 48 formula units, with the dopants filling adjacent basal planes in turn, stress-free: the element X changes", "AlN with n In on cation sites, in a cell of 48 formula units, with the dopants filling adjacent basal planes in turn, stress-free: the number n changes"], "method": "Plane-wave PAW DFT in our DFT code, at 0 K, in a neutral periodic cell of 48 formula units, Al36In12N48, with a smooth cutoff centred at 570 eV (510 in HSE06). Structures were searched with the learned potential PET-MAD, and relaxed on the forces of r²SCAN+rVV10. The cell's a and c are relaxed, and it keeps its hexagonal shape. Values in r²SCAN, PBEsol, LDA and HSE06 are each relaxed again in that functional, on its own lattice. Gaps are between the last filled and the first empty level on four k-points that include Γ, after a search for lower electronic states. Optical permittivities and Born charges are by perturbation theory, on k-points that our DFT code refines. The ions' harmonic response, the stiffness and the Berry phases are by finite differences on the k-point (¼, ¼, ¼), and in HSE06 on those four points.", "definitions": "Permittivities are relative and at fixed strain, stiffnesses are at fixed field, and piezoelectric constants are the proper ones. All are those of one domain, with no part from moving walls, hopping defects or a change of phase. Axis 3 is c, from a cation to the anion that it bonds along c, and the tensors are averaged about it. d33f = e33/C33 and e31f = e31 − e33·C13/C33 are a clamped film's, kt² = e33²/(e33² + ε₀·ε33·C33), and the sound speed is the longitudinal one at open circuit. The effective polar frequency is that at which one vibration with all the Born charges' strength would give the ions' part of the permittivity. The shifts are means along axis 3, for a field or a strain along it, and linearity is tested only there. Coordinations are Hoppe's effective ones.", "known_errors": ["Mean errors of r²SCAN+rVV10 against measurements at room temperature, with marks that were set beforehand: undoped wurtzites' stiffness, 5% on 15 values (mark 10%); undoped wurtzites' piezoelectric constants, 17% on 6 values (mark 20%); undoped wurtzites' static permittivity, 8% on 5 values (mark 15%); AlScN's stiffness, 5% on 14 values (mark 10%) and 8% on 6 changes with doping (mark 50%); AlScN's piezoelectric constants e, 10% on 11 values (mark 20%) and 22% on 2 changes with doping (mark 50%); AlScN's piezoelectric constants d, 13% on 7 values (mark 30%); d33 in wurtzite alloys other than AlScN, 57% on 4 values (mark 30%), which misses; their gain in d33, 37% on 6 changes with doping (mark 50%); AlN alloys' coupling, 36% on 7 values (mark 30%) and 65% on 2 changes with doping (mark 50%), which misses; AlN alloys' sound speed, 6% on 5 values (mark 7%) and 20% on 3 changes with doping (mark 50%); AlN alloys' static permittivity, 19% on 8 values (mark 20%); wurtzites' optical permittivity, 12% on 11 values (mark 10%) and 37% on 5 changes with doping (mark 50%), which misses.", "For AlN and its alloys alone, the sizes were off by these amounts: static permittivity −35 to +15% (9 values); constants e −13 to +24% (14 values); constants d −22 to +28% (9 values); coupling −4 to +94% (7 values); stiffness −16 to +14% (19 values); optical permittivity −6 to −3% (3 values).", "Most alloys' measured values are films' or resonators', and laboratories differ by up to about half, so that error may not all be the method's. Strained films, GaN's piezoelectric constants and hosts other than AlN, GaN and ZnO weren't checked against measurements.", "Against denser k-meshes, in three alloys, the semilocal permittivities, stiffnesses and e33 moved by 0.2% at most, and the shears' e by under 2%.", "In 8 polar cells VASP, along our DFT code's patterns of shifts, differed on average by 12.6% in the ions' part of ε33, 1.2% in e33 and 0.3% in C33.", "In 12 nitride alloys, the standard deviation between two or three quasi-random arrangements was 0 to 8% in e33, 1 to 12% in d33f and 0 to 5% in ε33."], "phases": {"wurtzite": {"static_permittivity_33": {"r²SCAN+rVV10": 9.73, "r²SCAN": 9.78, "PBEsol": 10.52, "LDA": 10.17, "HSE06": 9.56}, "static_permittivity_11": {"r²SCAN+rVV10": 8.96, "r²SCAN": 8.99, "PBEsol": 9.56, "LDA": 9.28, "HSE06": 8.78}, "optical_permittivity_33": {"r²SCAN+rVV10": 5.13, "r²SCAN": 5.11, "PBEsol": 5.63, "LDA": 5.47, "HSE06": 4.91}, "optical_permittivity_11": {"r²SCAN+rVV10": 4.83, "r²SCAN": 4.81, "PBEsol": 5.3, "LDA": 5.15, "HSE06": 4.63}, "e33_C_per_m2": {"r²SCAN+rVV10": 1.17, "r²SCAN": 1.12, "PBEsol": 1.22, "LDA": 1.28, "HSE06": 1.2}, "e31_C_per_m2": {"r²SCAN+rVV10": -0.51, "r²SCAN": -0.49, "PBEsol": -0.53, "LDA": -0.55, "HSE06": -0.51}, "e15_C_per_m2": {"r²SCAN+rVV10": -0.43, "r²SCAN": -0.41, "PBEsol": -0.42, "LDA": -0.44, "HSE06": -0.41}, "d33_pm_per_V": {"r²SCAN+rVV10": 4.3, "r²SCAN": 4.1, "PBEsol": 4.9, "LDA": 4.9, "HSE06": 4.4}, "d31_pm_per_V": {"r²SCAN+rVV10": -2.1, "r²SCAN": -2.0, "PBEsol": -2.4, "LDA": -2.4, "HSE06": -2.1}, "d15_pm_per_V": {"r²SCAN+rVV10": -5.2, "r²SCAN": -4.8, "PBEsol": -5.4, "LDA": -5.5, "HSE06": -4.7}, "d33f_pm_per_V": {"r²SCAN+rVV10": 3.12, "r²SCAN": 3.03, "PBEsol": 3.52, "LDA": 3.49, "HSE06": 3.23}, "e31f_C_per_m2": {"r²SCAN+rVV10": -0.83, "r²SCAN": -0.8, "PBEsol": -0.89, "LDA": -0.93, "HSE06": -0.85}, "thickness_coupling_kt2_percent": {"r²SCAN+rVV10": 4.0, "r²SCAN": 3.8, "PBEsol": 4.4, "LDA": 4.7, "HSE06": 4.4}, "C33_GPa": {"r²SCAN+rVV10": 374, "r²SCAN": 371, "PBEsol": 347, "LDA": 366, "HSE06": 372}, "C11_GPa": {"r²SCAN+rVV10": 331, "r²SCAN": 330, "PBEsol": 310, "LDA": 325, "HSE06": 333}, "C12_GPa": {"r²SCAN+rVV10": 122, "r²SCAN": 119, "PBEsol": 118, "LDA": 125, "HSE06": 122}, "C13_GPa": {"r²SCAN+rVV10": 104, "r²SCAN": 102, "PBEsol": 102, "LDA": 108, "HSE06": 105}, "C44_GPa": {"r²SCAN+rVV10": 83, "r²SCAN": 84, "PBEsol": 77, "LDA": 81, "HSE06": 86}, "sound_speed_along_c_km_per_s": {"r²SCAN+rVV10": 9.3, "r²SCAN": 9.27, "PBEsol": 8.99, "LDA": 9.14, "HSE06": 9.28}, "gap_eV": {"r²SCAN+rVV10": 1.84, "r²SCAN": 1.86, "PBEsol": 1.4, "LDA": 1.54, "HSE06": 2.68}, "lattice_constants_A": {"r²SCAN+rVV10": [3.198, 5.226], "r²SCAN": [3.204, 5.233], "PBEsol": [3.206, 5.23], "LDA": [3.18, 5.189], "HSE06": [3.203, 5.213]}, "what_explains_them_in_r²SCAN+rVV10": {"c_over_a": 1.634, "mean_u": 0.3741, "least_and_most_buckling_of_a_column_A": [0.58, 0.74], "volume_per_cation_site_A3": 23.15, "density_g_per_cm3": 4.515, "by_element": {"In": {"coordination": 3.9, "bond_A": 2.087, "bader_charge_e": 1.53, "born_charge_11_33_e": [2.74, 2.27], "shift_against_N_pm_per_MV_per_cm": 0.21, "shift_against_N_pm_per_percent_of_strain": 0.81}, "Al": {"coordination": 4.0, "bond_A": 1.917, "bader_charge_e": 2.49, "born_charge_11_33_e": [2.53, 2.93], "shift_against_N_pm_per_MV_per_cm": 0.21, "shift_against_N_pm_per_percent_of_strain": 0.92}, "N": {"coordination": 3.8, "bond_A": 1.947, "bader_charge_e": -2.25, "born_charge_11_33_e": [-2.58, -2.76]}}, "effective_polar_frequency_11_33_per_cm": [586, 609], "ions'_part_of_the_permittivity_33": {"linear": 4.6, "between fields of ±1 MV/cm": 4.6}, "with_the_ions_clamped": {"e33_C_per_m2": -0.57, "C33_GPa": 450}, "ions'_part_of_e33_C_per_m2": {"linear": 1.74, "between strains of ±0.5%": 1.74}}}}, "changes": {"from": "AlN with In on 25% of the cation sites, stress-free", "the wurtzite phase's static permittivity along c": {"r²SCAN+rVV10": -0.42, "r²SCAN": -0.42, "PBEsol": -0.3, "LDA": -0.3, "HSE06": -0.44, "methods_agree_on_the_sign": "yes"}, "the wurtzite phase's e33, in C/m²": {"r²SCAN+rVV10": -0.19, "r²SCAN": -0.18, "PBEsol": -0.15, "LDA": -0.14, "HSE06": -0.14, "methods_agree_on_the_sign": "yes"}, "the wurtzite phase's d33 with its plane clamped, in pm/V": {"r²SCAN+rVV10": -0.8, "r²SCAN": -0.76, "PBEsol": -0.68, "LDA": -0.65, "HSE06": -0.64, "methods_agree_on_the_sign": "yes"}, "the wurtzite phase's thickness coupling kt², in %": {"r²SCAN+rVV10": -1.6, "r²SCAN": -1.4, "PBEsol": -1.2, "LDA": -1.3, "HSE06": -1.1, "methods_agree_on_the_sign": "yes"}, "the wurtzite phase's C33, in GPa": {"r²SCAN+rVV10": 28, "r²SCAN": 27, "PBEsol": 22, "LDA": 23, "HSE06": 25, "methods_agree_on_the_sign": "yes"}}, "r²SCAN+rVV10_structure_of_the_wurtzite_phase": {"cell_A": [[9.595, 0.0, 0.0], [0.0, 11.08, 0.0], [0.0, 0.0, 10.451]], "fractional_positions": {"In": "0.0000 0.0000 0.0014; 0.1666 0.2500 0.0014; 0.0000 0.5000 0.0014; 0.1666 0.7500 0.0014; 0.3333 0.0000 0.0014; 0.5000 0.2500 0.0014; 0.3333 0.5000 0.0014; 0.5000 0.7500 0.0014; 0.6666 0.0000 0.0014; 0.8333 0.2500 0.0014; 0.6666 0.5000 0.0014; 0.8333 0.7500 0.0014", "Al": "0.0000 0.1667 0.2642; 0.1667 0.4167 0.2642; 0.0000 0.0000 0.4997; 0.1667 0.2500 0.4997; 0.0000 0.1667 0.7347; 0.1667 0.4167 0.7347; 0.0000 0.6667 0.2643; 0.1667 0.9167 0.2642; 0.0000 0.5000 0.4997; 0.1667 0.7500 0.4997; 0.0000 0.6667 0.7347; 0.1667 0.9167 0.7347; 0.3333 0.1667 0.2642; 0.5000 0.4167 0.2643; 0.3334 0.0000 0.4997; 0.5000 0.2500 0.4997; 0.3333 0.1667 0.7347; 0.5000 0.4167 0.7347; 0.3333 0.6667 0.2643; 0.5000 0.9167 0.2642; 0.3334 0.5000 0.4997; 0.5000 0.7500 0.4997; 0.3333 0.6667 0.7347; 0.5000 0.9167 0.7347; 0.6667 0.1667 0.2643; 0.8333 0.4167 0.2643; 0.6667 0.0000 0.4997; 0.8334 0.2500 0.4997; 0.6667 0.1667 0.7347; 0.8333 0.4167 0.7347; 0.6667 0.6667 0.2642; 0.8333 0.9167 0.2643; 0.6667 0.5000 0.4997; 0.8334 0.7500 0.4997; 0.6667 0.6667 0.7347; 0.8333 0.9167 0.7347", "N": "0.0000 0.0000 0.2105; 0.1667 0.2500 0.2105; 0.0000 0.1667 0.4446; 0.1667 0.4167 0.4446; 0.0000 0.0000 0.6800; 0.1667 0.2500 0.6800; 0.9999 0.1666 0.9131; 0.1666 0.4166 0.9131; 0.0000 0.5000 0.2105; 0.1667 0.7500 0.2105; 0.0000 0.6667 0.4446; 0.1667 0.9167 0.4446; 0.0000 0.5000 0.6800; 0.1667 0.7500 0.6800; 0.9999 0.6666 0.9131; 0.1666 0.9166 0.9131; 0.3333 0.0000 0.2105; 0.5000 0.2500 0.2105; 0.3334 0.1667 0.4446; 0.5000 0.4167 0.4446; 0.3333 0.0000 0.6800; 0.5000 0.2500 0.6800; 0.3333 0.1666 0.9131; 0.4999 0.4166 0.9131; 0.3333 0.5000 0.2105; 0.5000 0.7500 0.2105; 0.3334 0.6667 0.4446; 0.5000 0.9167 0.4446; 0.3333 0.5000 0.6800; 0.5000 0.7500 0.6800; 0.3333 0.6666 0.9131; 0.4999 0.9166 0.9131; 0.6667 0.0000 0.2105; 0.8333 0.2500 0.2105; 0.6667 0.1667 0.4446; 0.8334 0.4167 0.4446; 0.6667 0.0000 0.6800; 0.8333 0.2500 0.6800; 0.6666 0.1666 0.9131; 0.8333 0.4166 0.9131; 0.6667 0.5000 0.2105; 0.8333 0.7500 0.2105; 0.6667 0.6667 0.4446; 0.8334 0.9167 0.4446; 0.6667 0.5000 0.6800; 0.8333 0.7500 0.6800; 0.6666 0.6666 0.9131; 0.8333 0.9166 0.9131"}}, "run_times": ["one phase's search with PET-MAD, and its r²SCAN+rVV10 relaxations in our DFT code, 2 runs (96 atoms): 133 to 157 s each on 8 vCPUs (AMD EPYC).", "r²SCAN+rVV10 relaxations and responses to fields and strains, for 1 phase, in our DFT code (96 atoms): 53 s on one H200.", "the phases relaxed again in r²SCAN, in our DFT code, with steps from PET-MAD (96 atoms): 73 s on 8 vCPUs (AMD EPYC).", "r²SCAN relaxations and responses to fields and strains, for 1 phase, in our DFT code (96 atoms): 32 s on one H200.", "the phases relaxed again in PBEsol, in our DFT code, with steps from PET-MAD (96 atoms): 124 s on 8 vCPUs (AMD EPYC).", "PBEsol relaxations and responses to fields and strains, for 1 phase, in our DFT code (96 atoms): 33 s on one H200.", "the phases relaxed again in LDA, in our DFT code, with steps from PET-MAD (96 atoms): 53 s on 8 vCPUs (AMD EPYC).", "LDA relaxations and responses to fields and strains, for 1 phase, in our DFT code (96 atoms): 28 s on one H200.", "HSE06 relaxations and responses to fields and strains, for 1 phase, in our DFT code (96 atoms): 122 s on one H200."]}